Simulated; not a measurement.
{"formula": "CrCoIr2", "space_group": "Cmcm", "property": "optical response and colour of a metal", "method": {"name": "r²SCAN", "program": "dft", "known_error": "In our tests on 21 metals, its reflectance near 633 nm missed the measured one by 4 percentage points in the median, but by 19 to 28 in copper, TiN and AuAl₂, and in an earlier test by 38 in VN."}, "notes": ["The spectrum is that of independent particles, without local fields or spin–orbit coupling. The free electrons' damping isn't calculated, but taken as 0.1 eV. The transitions between bands are smeared by 0.1 eV, and their lifetimes, which would smooth peaks and dips, are left out.", "A reflectance is a flat surface's at normal incidence, and the colour is that of its mirror reflection in daylight. They and ε are means over polarisations. The film is free-standing and has that mean ε, and the sunlight is AM1.5G. The sphere is far smaller than the wavelength, and a value for a range is a mean over photon energy.", "These are the figures of the magnetic order that is given, and can change much with that order. The plasma energy and colour can be far off if the moments are false.", "The lowest plasmon is taken as the first energy at which ε₁ rises through zero with an ε₂ under 2, or under 5 if that zero is sharp.", "The remaining notes are on the crystal's structure and ground state.", "r²SCAN puts the magnetic metals Cr, Fe and Co too low in energy beside many of their compounds, so one that has been made can seem unstable, most of all where that element is among its competing phases.", "r²SCAN can give a metal moments that are too large, or that the real one lacks, and can choose the wrong order."], "values": {"unscreened_plasma_energy_of_free_electrons_eV": 4.76, "least_unscreened_plasma_energy_over_polarisations_eV": 4.46, "polarisation_of_plasmon_and_onset": "along c", "lowest_plasmon_eV": null, "interband_onset_eV": null, "reflectance_percent": {"450 nm": 65, "550 nm": 66, "633 nm": 68, "650 nm": 67}, "permittivity_at_633_nm": {"ε1": -1.4, "ε2": 51}, "interband_ε2": {"0.5 eV": 66, "0.75 eV": 52, "1 eV": 37, "1.25 eV": 37, "1.5 eV": 45, "2 eV": 48, "3 eV": 28, "5 eV": 9.4}, "plasmonic_quality_−ε1/ε2_at_633_nm": 0.03, "colour_CIELAB": {"L*": 85, "a*": 0, "b*": 1, "C*": 1}, "sunlight_absorbed_by_an_opaque_piece_percent": 34, "daylight_through_a_10_nm_film_percent": 9, "width_of_hyperbolic_range_eV": 0.0, "absorption_of_a_small_sphere_in_water_um2_per_um3": {"400 to 700 nm": 7.3, "700 to 1350 nm": 2.8}, "mean_interband_ε2_from_800_to_2500_nm": 45}, "structure": {"cell": {"a": 5.457, "b": 9.062, "c": 4.238}, "sites": [["Cr", "4c", 0, 0.1609, 0.25], ["Co", "4c", 0, 0.6651, 0.25], ["Ir", "8g", 0.2455, 0.4087, 0.25]], "relaxed_in": "r²SCAN", "starting_structure": "a calculated one from the Open Quantum Materials Database"}, "ground_state": {"method": "r²SCAN", "program": "dft", "energy_above_hull_meV_per_atom": 49, "magnetic_order": "ferrimagnetic"}, "notes_on_the_results": {"notes": ["The free electrons' plasma energy is 4.76 eV (4.7 along a, 4.5 along b and 5.1 along c). The plasmon is given for light polarised along c, where the crystal conducts best. That polarisation's ε₁ first rises through zero at 1.12 eV, but with an ε₂ of 46 that is too damped to count as a plasmon. That polarisation has no plasmon up to 24 eV.", "Up to 8 eV, the mean ε₂ of the transitions between bands has a local peak of 54 at 1.8 eV. For light polarised along c, the ε₂ of the transitions between bands is already over 1 at 0.3 eV, the lowest energy that is looked at, so no onset is given.", "At 633 nm, by axis, ε is −0.21 + 48i along a, 6.5 + 48i along b and −10 + 56i along c. Depending on the polarisation, it reflects 67% along a, 65% along b and 71% along c, a contrast of 7 points by the unrounded values.", "The absorption of a small sphere of it in water has no strong, clear peak between 0.5 and 5 eV, but rises to 49 μm² per μm³ by 5 eV. The sphere's plasmon needs ε₁ near −3.5 and a small ε₂.", "From 1.88 eV to 2.48 eV, ε₁ is negative for one polarisation and positive for another, and that is the widest of several such stretches. But to count as hyperbolic it has to be larger in size than ε₂ in both, and no such range is 0.05 eV wide. Within that stretch it comes nearest at 1.94 eV, where ε is 0.44 + 50i along a, 7.3 + 48i along b and −8.2 + 57i along c."]}, "run_times": {"this_property": ["r²SCAN single point with independent-particle optics (8 atoms, 864 k-points, 432-point k-mesh for the optics, 142 bands, k·p interpolation between the k-points, spin-polarised): 77 s on 16 vCPUs (AMD EPYC)."]}}